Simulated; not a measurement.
{"formula": "Ti4SnN2Se", "space_group": "P-6m2", "property": "plasma frequency and Fermi velocity", "method": {"name": "r²SCAN", "program": "The DFT code and BoltzTraP2 26.3.1", "known_error": "In our tests on 28 metals, its plasma frequencies missed the measured ones by 13% in the median and were mostly too high, most of all in the magnets Fe and FeSn, at 1.7 and 2.6 times the measured."}, "notes": ["BoltzTraP2 interpolated the bands from 425 irreducible k-points. The sums over the Fermi surface are at 300 K, without spin–orbit coupling. The plasma frequency is Drude's, unscreened. All electrons are taken to have one mean free path λ, which isn't calculated. Correlations that make electrons heavier are left out."], "values": {"plasma_frequency_eV": 4.25, "rms_fermi_velocity_1e5_m_per_s": 4.37, "resistivity_times_mean_free_path_1e-16_ohm_m2": 13.4, "lowest_plasma_frequency_eV": 2.74, "highest_plasma_frequency_eV": 4.83, "resistivity_times_mean_free_path_along_best_axis_1e-16_ohm_m2": 10.3, "resistivity_times_mean_free_path_along_worst_axis_1e-16_ohm_m2": 33.1}, "structure": {"cell": {"a": 3.212, "c": 12.379}, "sites": [["Ti", "2g", 0, 0, 0.3509], ["Ti", "2h", "1/3", "2/3", 0.1858], ["Sn", "1a", 0, 0, 0], ["N", "2i", "2/3", "1/3", 0.2675], ["Se", "1d", "1/3", "2/3", 0.5]], "relaxed_in": "r²SCAN", "starting_structure": "a calculated one from the Open Quantum Materials Database"}, "ground_state": {"method": "r²SCAN", "program": "dft", "energy_above_hull_meV_per_atom": 43, "magnetic_order": "none"}, "notes_on_the_results": {"notes": ["The plasma frequency is 4.83 eV in the ab plane and 2.74 along c, with a root mean square of 4.25. On their own k-mesh, these sums have 0.50 states per eV and atom at the Fermi level.", "The resistivity times λ is 10.3 × 10⁻¹⁶ Ω m² in the ab plane and 33.1 along c, with a harmonic mean of 13.4."]}, "run_times": {"this_property": ["r²SCAN single point with band energies, 2 runs (8 atoms, 576 k-points): 20 s (bands at 81 k-points) and 27 s (bands at 176 k-points) on 4 vCPUs (AMD EPYC).", "r²SCAN single point with band energies, 3 runs (8 atoms, 576 k-points): from 14 s (bands at 425 k-points) to 18 s (bands at 320 k-points) on 16 vCPUs (AMD EPYC), summing to 47 s.", "BoltzTraP2, band interpolation and Boltzmann transport, 3 runs (8 atoms, 7 bands): from 7 s (81 irreducible k-points) to 10 s (425 irreducible k-points) on 4 vCPUs (AMD EPYC), summing to 24 s.", "Together these used 17 vCPU-minutes."]}}